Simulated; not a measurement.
{"formula": "Ba2AuAl", "space_group": "R3m", "property": "optical response and colour of a metal", "method": {"name": "r²SCAN+rVV10", "program": "dft", "known_error": "In our tests on 21 metals, its reflectance near 633 nm missed the measured one by 4 percentage points in the median, but by 19 to 28 in copper, TiN and AuAl₂, and in an earlier test by 38 in VN."}, "notes": ["The spectrum is that of independent particles, without local fields or spin–orbit coupling. The free electrons' damping isn't calculated, but taken as 0.1 eV. The transitions between bands are smeared by 0.1 eV, and their lifetimes, which would smooth peaks and dips, are left out.", "A reflectance is a flat surface's at normal incidence, and the colour is that of its mirror reflection in daylight. They and ε are means over polarisations. The film is free-standing and has that mean ε, and the sunlight is AM1.5G. The sphere is far smaller than the wavelength, and a value for a range is a mean over photon energy.", "r²SCAN+rVV10 puts the filled d bands of Au too high, so any transitions from them begin too low, in a true metal by some tenths of an eV. These are the figures of the magnetic order that is given, and can change much with that order. The plasma energy and colour can be far off if the moments are false. Local fields would change ε most for light polarised perpendicular to its layers.", "The lowest plasmon is taken as the first energy at which ε₁ rises through zero with an ε₂ under 2, or under 5 if that zero is sharp. The strongest peak of energy loss can lie far higher."], "caution": "The crystal's structure or ground state is in some doubt; see the notes after the results.", "structure": {"cell": {"a": 4.592, "c": 26.294}, "sites": [["Ba", "3a", 0, 0, 0], ["Ba", "3a", 0, 0, 0.1687], ["Au", "3a", 0, 0, 0.4176], ["Al", "3a", 0, 0, 0.7513]], "relaxed_in": "r²SCAN+rVV10", "starting_structure": "a calculated one from the Alexandria database"}, "values": {"unscreened_plasma_energy_of_free_electrons_eV": 2.73, "least_unscreened_plasma_energy_over_polarisations_eV": 1.92, "polarisation_of_plasmon_and_onset": "across c", "lowest_plasmon_eV": 7.52, "interband_onset_eV": null, "reflectance_percent": {"450 nm": 50, "550 nm": 56, "633 nm": 62, "650 nm": 62}, "permittivity_at_633_nm": {"ε1": -8.2, "ε2": 8.3}, "interband_ε2": {"0.5 eV": 33, "0.75 eV": 34, "1 eV": 35, "1.25 eV": 28, "1.5 eV": 18, "2 eV": 7.5, "3 eV": 3.0, "5 eV": 4.6}, "plasmonic_quality_−ε1/ε2_at_633_nm": 0.98, "colour_CIELAB": {"L*": 80, "a*": -1, "b*": 8, "C*": 8}, "sunlight_absorbed_by_an_opaque_piece_percent": 42, "daylight_through_a_10_nm_film_percent": 52, "width_of_hyperbolic_range_eV": 0.0, "absorption_of_a_small_sphere_in_water_um2_per_um3": {"400 to 700 nm": 46, "700 to 1350 nm": 7.0}, "mean_interband_ε2_from_800_to_2500_nm": 30}, "ground_state": {"method": "r²SCAN+rVV10", "program": "dft", "energy_above_hull_meV_per_atom": 53, "magnetic_order": "ferromagnetic", "kind_of_order_is_decided_in_this_method": false}, "notes_on_the_results": {"notes": ["The free electrons' plasma energy is 2.73 eV (3.1 across c and 1.9 along c). The plasmon is given for light polarised across c, where the crystal conducts best. That polarisation's ε₁ first rises through zero at 0.54 eV, but with an ε₂ of 42 that is too damped to count as a plasmon. The lowest zero that is sharp, or has little loss, is the plasmon at 7.52 eV. By axis, the lowest plasmons are: 7.52 eV (a zero at 0.54 eV is too damped) across c and 6.60 eV (a zero at 0.30 eV is too damped) along c.", "Up to 8 eV, the mean ε₂ of the transitions between bands has local peaks of 34 at 0.9 eV, 4.4 at 3.5 eV and 4.8 at 5.1 eV. For light polarised across c, the ε₂ of the transitions between bands is already over 1 at 0.3 eV, the lowest energy that is looked at, so no onset is given. A clear window, in which it stays under 1 just above the plasmon, is looked for only where the plasmon lies under 5 eV.", "At 633 nm, by axis, ε is −11 + 9.5i across c and −1.8 + 5.9i along c. Depending on the polarisation, it reflects 71% across c and 42% along c, a contrast of 30 points by the unrounded values.", "Between 0.5 and 5 eV, a small sphere of it in water absorbs with its most prominent peak at 2.79 eV, where its cross-section for each volume is 95 μm² per μm³ and ε is −3.3 + 2.3i for the polarisation that absorbs most. The sphere's plasmon needs ε₁ near −3.5 and a small ε₂.", "From 2.29 eV to 3.42 eV, ε₁ is negative for one polarisation and positive for another, and that is the widest of several such stretches. But to count as hyperbolic it has to be larger in size than ε₂ in both, and no such range is 0.05 eV wide. Within that stretch it comes nearest at 3.06 eV, where ε is −1.2 + 2.5i across c and 2.2 + 4.6i along c.", "The remaining notes are on the crystal's structure and ground state.", "The magnetic order is undecided, since no order with opposed spins was tried. DFT often gives a metal weak moments that the real one lacks, so this one's may not be real."]}, "run_times": {"this_property": ["r²SCAN+rVV10 single point with independent-particle optics (4 atoms, 1,350 k-points, 75 bands, k·p interpolation between the k-points, spin-polarised): 74 s on 16 vCPUs (AMD EPYC)."]}}